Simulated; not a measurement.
{"formula": "CaRuIrGe2", "space_group": "I-4m2", "property": "Mössbauer parameters", "of": {"nucleus": "193Ir"}, "method": {"name": "r²SCAN", "program": "dft", "known_error": "These runs use's own PAW data, which differ from the ground state's."}, "notes": ["Spin–orbit coupling is left out, which can move the gradients at and beside Ir. In our tests it moved some heavy elements' by next to nothing, and Bi's in Bi₂Se₃ by over half."], "values": {"sites": {"Ir": {"isomer_shift_mm_per_s": -0.53, "quadrupole_splitting_mm_per_s": 2.4, "Vzz_1e21_V_per_m2": 15.6, "asymmetry": 0, "Vzz_axis": "along c"}}}, "structure": {"cell": {"a": 4.218, "c": 10.112}, "sites": [["Ca", "2a", 0, 0, 0], ["Ru", "2c", 0, 0.5, 0.25], ["Ir", "2d", 0, 0.5, 0.75], ["Ge", "4e", 0, 0, 0.37]], "relaxed_in": "r²SCAN", "starting_structure": "a calculated one from the Open Quantum Materials Database"}, "ground_state": {"method": "r²SCAN", "program": "dft", "energy_above_hull_meV_per_atom": 0, "magnetic_order": "none"}, "notes_on_the_results": {"notes": ["The parameters are for atoms at rest. Velocities are for the γ ray of 73 keV. The splitting has the sign of eQVzz, for the ground level's tabulated quadrupole moment Q of +751 mb (Stone, IAEA, INDC(NDS)-0833, 2021).", "By Löwdin's projections in the DFT code, Ir's d orbitals hold 8.14 electrons, and dxy + dx²−y² − (dxz + dyz)/2 − dz² is −0.18, with z along the axis of Vzz. These counts move charge from anions to cations, so they compare only between sites with like neighbours, and to about 0.03 electron. A positive imbalance makes Vzz more positive, but uneven p orbitals, which aren't counted, often outweigh it.", "The isomer shift is against Ir metal, from the density at the nucleus by a straight line that is fitted to the measured shifts of 7 sites. So few sites make the known error itself unsure, and five of them are complex ions, which we calculated in salts of our own choice."]}, "run_times": {"this_property": ["r²SCAN single point with electric field gradients (5 atoms, 4,608 k-points): 2.0 min on 4 vCPUs (Intel Xeon).", "r²SCAN single point with electric field gradients on a coarser k-mesh as a check (5 atoms, 2,025 k-points): 56 s on 4 vCPUs (Intel Xeon).", "r²SCAN single point (5 atoms, 972 k-points): 20 s on 4 vCPUs (AMD EPYC).", "Together these used 13 vCPU-minutes."]}}